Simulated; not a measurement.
{"material": "amorphous Zr₃₅Ta₂₈Nb₂₇Ge₁₀ oxide", "nominal_atomic_percent": {"Ge": 3.05, "Nb": 8.24, "O": 69.47, "Ta": 8.55, "Zr": 10.69}, "how_its_cells_were_made": "The learned potential PET-MAD-S 1.6 cooled 6 melts of about 99 atoms (starting temperature 4200 to 4500 K) at 92 to 98 K/ps, with its pressure corrected to DFT's, to 45% of their starting temperature, and then to 300 K in a few ps. VASP, in r²SCAN+rVV10 without spin, then relaxed each glass's atoms and volume at 0 K. Springs kept the hot anions from pairing. So fast a quench leaves more disorder than a real glass has, and the composition may really crystallise or unmix.", "cell": "Number 1 of 6. One cell's values scatter about the glass's.", "atoms_in_the_cell": {"Ge": 3, "Nb": 8, "O": 68, "Ta": 8, "Zr": 11}, "structure": {"method": "A learned potential's quench, last relaxed in r²SCAN+rVV10 by our DFT code.", "cubic_cell_side_angstrom": 10.84, "positions_angstrom": {"Ge": [[9.08, 9.1, 1.56], [9.61, 5.75, 6.62], [7.93, 8.5, 4.54]], "Nb": [[7.22, 1.44, 7.83], [3.96, 6.61, 2.59], [7.71, 1.54, 2.58], [5.72, 9.45, 2.6], [4.37, 2.78, 3.8], [9.52, 8.06, 9.28], [7.06, 3.81, 10.12], [0.88, 1.26, 9.45]], "O": [[7.27, 5.28, 3.39], [3.5, 3.74, 9.18], [6.04, 0.45, 2.54], [5.45, 1.04, 7.18], [0.06, 2.0, 5.27], [10.74, 7.07, 10.31], [2.49, 6.98, 6.6], [1.62, 0.45, 3.48], [10.1, 0.58, 8.89], [6.16, 9.07, 4.38], [10.49, 5.74, 2.11], [3.83, 9.22, 2.42], [4.7, 7.66, 9.94], [5.56, 7.26, 2.15], [0.98, 2.75, 8.36], [8.35, 0.73, 4.2], [6.02, 2.99, 8.5], [1.47, 10.51, 0.99], [7.46, 8.29, 9.01], [10.7, 1.69, 0.3], [2.77, 10.08, 5.9], [2.69, 4.36, 6.98], [9.82, 4.65, 5.06], [7.81, 9.11, 2.8], [4.88, 3.79, 5.61], [2.36, 6.26, 9.28], [8.93, 7.1, 3.77], [4.07, 4.86, 3.49], [1.31, 4.31, 10.54], [6.26, 2.73, 3.64], [3.81, 7.2, 4.33], [5.36, 3.58, 0.24], [0.45, 10.7, 6.17], [4.62, 10.58, 9.57], [0.05, 5.05, 7.63], [8.91, 0.19, 1.69], [0.56, 3.19, 2.58], [8.2, 10.74, 7.05], [3.23, 5.35, 1.02], [9.35, 9.46, 5.07], [2.31, 2.95, 4.72], [6.86, 5.36, 9.24], [3.4, 2.65, 2.1], [8.15, 4.7, 0.65], [2.02, 7.26, 2.1], [2.55, 8.82, 8.16], [1.26, 8.55, 4.42], [7.19, 0.19, 9.35], [8.45, 7.4, 1.03], [7.88, 5.17, 6.46], [4.86, 6.12, 7.19], [8.3, 2.57, 9.19], [7.49, 7.71, 6.04], [2.45, 1.99, 10.78], [8.73, 3.05, 3.23], [7.58, 2.14, 0.77], [8.97, 6.62, 8.11], [2.14, 0.17, 8.82], [2.96, 1.58, 6.92], [8.13, 2.26, 6.28], [5.12, 8.73, 7.73], [10.6, 8.8, 8.07], [3.94, 1.18, 4.49], [1.46, 5.4, 4.42], [10.63, 8.64, 2.28], [9.3, 9.52, 10.65], [10.57, 7.09, 5.91], [6.35, 9.38, 0.71]], "Ta": [[3.5, 3.61, 0.26], [5.87, 9.22, 9.78], [8.52, 5.85, 2.07], [1.95, 0.95, 5.37], [1.58, 4.56, 8.53], [3.68, 7.33, 8.27], [0.54, 3.65, 4.33], [9.38, 0.43, 5.72]], "Zr": [[1.43, 1.56, 1.64], [3.8, 10.53, 7.71], [8.83, 0.83, 10.51], [3.46, 5.55, 5.45], [0.12, 7.03, 3.85], [7.7, 3.9, 4.78], [1.81, 9.39, 2.55], [4.35, 3.0, 7.4], [6.85, 6.82, 7.6], [1.19, 8.66, 6.5], [1.16, 6.07, 0.6]]}}, "density": {"method": "The volume that VASP's r²SCAN+rVV10 gave after the learned potential's quench.", "known_error": "It was 4% from the measured density (root mean square) in 45 oxide glasses and dense films.", "g_per_cm3": 5.87}, "thermal_conductivity": {"method": "Calculated by the harmonic theory of Allen and Feldman, in r²SCAN+rVV10 without spin, by our plane-wave PAW DFT code. That relaxed the cell's atoms again at its volume, to 0.003 eV/Å, and found its force constants by perturbation theory, at 500 eV and Γ. They were interpolated to 4×4×4 wavevectors, with the long-ranged forces of the Born charges. A mode's diffusivity sums its couplings to the others by the heat flux, and we gave that sum's delta function a Gaussian's standard deviation of 1.2 meV, which is four spacings of the lower half of the modes. The modes have Bose–Einstein statistics, and the structure is frozen at every temperature. Anharmonicity, the long free paths of sound waves, any electrons' heat and a film's interfaces are left out.", "known_error": "It usually reads low, and it failed its check on films. For about 55 bulk oxide glasses at room temperature, it gave a median 0.8 of the measured value, and 0.65 to 1.1 for eight in ten. About a quarter of those were measured as diffusivities, which we multiplied by our own heat capacities. For 19 oxide and nitride films the median was 0.8 too, but that range was 0.5 to 1.6, and it predicted the changes between one laboratory's films no better than assuming none. In–Zn and In–Ga–Zn oxides read 0.45 to 0.75, and no oxide of Hf or Zr could be checked. Other temperatures are nearly unchecked, and the cold values can be much lower still, as Si₃N₄'s was at 100 K.", "at_300_k_w_per_m_k": 0.846, "along_x_y_and_z_at_300_k_w_per_m_k": [0.794, 0.875, 0.87], "by_temperature_w_per_m_k": {"100 K": 0.404, "150 K": 0.573, "200 K": 0.695, "250 K": 0.783, "300 K": 0.846, "400 K": 0.927, "500 K": 0.974, "600 K": 1.0}}, "dielectric_response": {"method": "Perturbation theory in r²SCAN+rVV10 by our DFT code, on a shifted 2×2×2 mesh, with the ions' part from the harmonic modes at Γ. One soft mode can dominate that part in a cell.", "known_error": "These weren't themselves checked against measurements. In 356 oxide cells both constants were a median 2% above those of a method in VASP, whose static constant erred by about 25% against measured oxides. That one was 1.6 to 1.8 times too high for five of nine films with much La or Zr, and only 0.4 to 0.6 of the four highest measured constants, those of Nb₂O₅, SrTa₂O₆, LaLuO₃ and a bismuth borate.", "electronic_dielectric_constant": 4.52, "static_dielectric_constant": 20.5, "mean_born_charges_e": {"Ge": 4.37, "Nb": 6.11, "O": -2.48, "Ta": 5.97, "Zr": 5.34}}, "run_times": ["r²SCAN+rVV10 relaxation, perturbation theory with a field and Allen–Feldman sums in our DFT code (98 atoms): 529 s on 16 vCPUs (AMD EPYC)."]}